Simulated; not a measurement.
{"title": "A matched pair for the selective deposition of Mo: Mo(CO)₆, with Hthd as the inhibitor, on TiN(100) and on Al₂O₃", "precursor": "Mo(CO)₆ [hexacarbonylmolybdenum]", "inhibitor": "Hthd [2,2,6,6-tetramethyl-3,5-heptanedione (enol)]", "co-reactant": "H₂ [hydrogen]", "series": ["Selective deposition: Mo(CO)₆ [hexacarbonylmolybdenum], after each inhibitor, on two surfaces. The first is bare TiN(100), and the second is amorphous Al₂O₃ with 7.2 OH per nm²"], "method": "Plane-wave PAW DFT, on periodic slabs. Learned potentials quenched any glass and proposed the poses and paths, and r²SCAN+rVV10 refined the lowest, so it gives the structures, bond lengths and charges. The other functionals' energies are single points on those structures, with hybrids only where the slab has a gap. A lower pose or path may exist, and only a few sorts of first reaction were searched. On a layer those were up to three sorts at what is left of the surface, and one attack on the inhibitor.", "known_errors": "Such calculations failed our test of whether they predict a measured selectivity. A kinetic rule, which we fixed beforehand, turned their energies into a call of growth on one surface, on the other, or with no selectivity. It was right for 22 of 50 published cases (44%), where always saying “no selectivity” is right for 25. Of the 25 selective cases it got 6 and had 3 backwards, and it called 9 of the other 25 selective. Where all the functionals agreed it was right for 19 of 38. On 24 further cases it got 11, as does that same guess. This tests the slabs, the energies and that rule together, and says nothing of any one energy's accuracy. The simpler comparisons of rates that are given here weren't tested themselves, and neither they nor the methods' agreement should be read as a forecast of whether or where a film grows. Each surface is one small, ideal patch, which is taken to stay as it is. A rate is that of the most reactive site that was found, however scarce, so a face with few such sites can seem as reactive as one with many. Steps, grain boundaries, dirt, later reactions, the precursor's decomposition in the gas and the growth of nuclei are left out, so a ratio of first steps' rates isn't a film's selectivity. This method's transition states missed our check against measurements: r²SCAN+rVV10 put 18 of 19, mostly of small molecules on silicon and metals, lower against the gas than experiments do, and was off by 0.38 eV on average (76% of their mean size, or 3.7 decades in a rate at 250 °C), and rev-vdW-DF2 by 0.30 eV (59%). A second check judged r²SCAN+rVV10's mean errors by pass marks that we fixed beforehand. Its measurements are mostly of small molecules, and its desorptions mostly of weakly bound ones, near 200 K. The 55 free-energy barriers to desorption from metals were 22% off, mostly too high, which passes, but is no better than guessing one value for all (rev-vdW-DF2 was 30% off, mostly too low, and misses). Without Au and Ag r²SCAN+rVV10's error is 32%, which would miss. The 31 on bare oxides and graphite were 18% off, which passes (rev-vdW-DF2 was 29% off, and misses). The 20 prefactors of desorption were 1.5 decades off, mostly too high, which only just passes, but is no better than guessing one value for all. The 16 free-energy barriers to a first reaction on metals were 26% off, mostly too low, which misses (rev-vdW-DF2 was 26% off, mostly too low, and misses). The 14 free-energy barriers to a layer's decomposition on metals were 51% off, mostly too high, which misses, and is no better than guessing one value for all (rev-vdW-DF2 was 50% off, and misses). The worst was four times too high, in a perfect layer that left its fragments no free site, and 3 more layers gave no value. The 10 chances that a precursor reacts at a collision were 4.2 decades off, too high in 8, which misses, and is no better than guessing one value for all (rev-vdW-DF2 was 4.0 decades off, too high in 8, and misses). About half of those references are our estimates from the dose that saturates a face, whereas the calculation is for its best site. The 12 chances that H₂ or CH₄ reacts at a collision with a metal were 1.6 decades off, too high in 12, which passes (rev-vdW-DF2 was 1.0 decades off, too high in 10, and passes). The 43 full layers' densities were 27% off, which misses. On metals the outcome was right for 42 of 43 molecules that react on heating, and 18 of 27 that leave whole, which misses. Another 5 of its slowest cases hadn't ended. No rate was checked for a precursor of Mo, Ru or Hf, on a native oxide, or for any precursor on a layer. The Al₂O₃ slab isn't in its lowest form. The values here count from the slab as it was prepared, unless they say otherwise.", "definitions": "Energies are electronic ones, in eV, with no zero-point term. A binding energy, a top and a reaction energy count from the surface and the molecule apart, and are negative where they lie lower. A reaction's top is its highest saddle, or what stands in for one, and its products may lie higher still. Its barrier is that top above the whole molecule's bound state, as it's given. No barrier was searched between that state and the gas or a path's start, so the desorption barrier is taken as the binding's size. A reaction's values are those of the site where its path was followed, and its product may lie lower at another. A table of the fastest reaction's rates takes each method's own fastest at each temperature. But on a layer each reaction's way in from the gas was followed too, and gives the top where it's the harder step. A layer's loss counts from the intact layer, with any co-reactant apart. It's that of one of the better-held molecules, so a weaker one may go sooner, and the last ones later. A method that has no value for it is given r²SCAN+rVV10's in the fates. Those and the uptakes are a freshly dosed layer's, before any co-reactant. A star marks what is bound to the surface, and ·H a molecule or ligand that has taken up a hydrogen.", "rates": {"about": "Rates are by transition-state theory, from each named method's energies on r²SCAN+rVV10's structures, with a value for each temperature. The spread is the range of the methods' logarithms. rev-vdW-DF2 and optB88-vdW are close kin, so their agreement shows little. Gases are ideal, with their translation, rigid rotation, symmetry number and spin. Calculated vibrations are r²SCAN+rVV10's harmonic ones, of the whole molecule and of the surface's light atoms that it engages. A small imaginary one counts as real, and any under 50 cm⁻¹ is raised to that. Estimated vibrations come from a rule of ours, which turns a gas's rigid motions into soft vibrations and is fitted to calculated ones, so their prefactors are only typical ones. On 919 calculated states, most of them outside that fit, it misses the free energy's thermal part by 12% on average (about 13-fold in a rate at 280 °C), and by far more with bulky ligands, so it's shifted to match a like calculated state where there is one. For a bulky precursor that is bonded or reacting on an insulator's layer, that shift instead comes from fits of ours to how tightly its structure is held, made on about 4,000 calculated states. With each face left out in turn, they miss those states' thermal part by 5% on average (about threefold in a rate at 250 °C). They're less sure in the most crowded states, and at a top that is no saddle. On a conductor's layer the same fits are used, and are less sure, since they were made on insulators. They're corrected there by half of their mean miss on the clean face, for that precursor or else for others. Every site is taken to cover 0.2 nm², to match the calculated one, to ignore its neighbours and to trap each molecule that strikes it while it's empty. Desorption follows from that by detailed balance. “At once” marks a constant over kT/h, about 10¹³ s⁻¹, where this theory fails and no spread is given. A reaction's rate is how fast an unreacted site is converted for good, if that were its only reaction. A product can fall back until its by-product leaves, or until a further step uses it up, which is assumed to take a second. Only the time that a site spends unreacted is counted, so a rate can exceed that step's. A layer's group that leaves as a molecule counts as lost only once it's in the gas. An H atom that splits off an arriving molecule on a metal is assumed not to return. The rate includes the wait for a molecule, so it can't exceed the collisions, and methods that all reach that limit may still differ on the barrier. Tunnelling, other conformers and a weakly bound molecule's free gliding are left out, so the spread isn't the whole error. These are single steps on an ideal face, and not rates of growth.", "celsius": [150, 250, 350], "pressures_Pa": {"precursor": 10, "inhibitor": 100, "co-reactant": 100}}, "surfaces": {"TiN(100)": {"is": "bare TiN(100)", "work_function_eV": {"r²SCAN+rVV10": 2.79}}, "Al₂O₃": {"is": "amorphous Al₂O₃ with 7.2 OH per nm²", "note": "This is one patch of 1.1 nm² of one glass, whose sites differ from each other and from other patches'.", "slab's_band_edges_from_the_vacuum_eV": {"r²SCAN+rVV10": {"highest_filled": -6.72, "lowest_empty": -2.13}, "HSE06-D3(BJ)": {"highest_filled": -7.6, "lowest_empty": -1.92}}}}, "precursor_on_the_clean_surfaces": {"TiN(100)": {"whole_molecule": {"held_by": "2 bonds between its C and the face's Ti and 4 bonds between its O and the face's Ti", "shortest_distances_Å": {"its C to the face's Ti": 2.12, "its O to the face's Ti": 2.11}, "its_most_stretched_bond": "Mo–C, by 9%", "bader_charge_of_the_bound_molecule_e": -1.31, "binding_energy_eV": {"r²SCAN+rVV10": -1.66, "rev-vdW-DF2": -1.1, "optB88-vdW": -1.33, "spread": "0.56 eV (34%)"}, "vibrations": "calculated", "desorption": {"log10_prefactor_per_second_at_250_C": 19.5, "log10_rate_constant_per_second": {"r²SCAN+rVV10": [0.3, 4.0, 6.5], "rev-vdW-DF2": [7.0, 9.4, 11.0], "optB88-vdW": [4.2, 7.2, 9.1], "spread": [6.7, 5.4, 4.5]}}}, "fastest_reaction_by_r²SCAN+rVV10_at_250_C": {"equation": "Mo(CO)₆ → Mo(CO)₅* + CO* (one of its paths)", "doubts": ["Some of these results are doubtful; see the notes after them."], "sort": "scission of its Mo–CO bond", "lengths_at_its_top_Å": {"Mo–C, parting": 2.5}, "bader_charge_of_the_gas's_atoms_at_its_end_e": -1.59, "barrier_eV": {"r²SCAN+rVV10": 0.57, "rev-vdW-DF2": 0.53, "optB88-vdW": 0.51, "spread": "0.06 eV (11%)"}, "top_eV": {"r²SCAN+rVV10": -1.09, "rev-vdW-DF2": -0.57, "optB88-vdW": -0.82, "spread": "0.52 eV (48%)"}, "reaction_energy_eV": {"r²SCAN+rVV10": -2.49, "rev-vdW-DF2": -1.81, "optB88-vdW": -2.11, "spread": "0.68 eV (27%)"}, "vibrations": "calculated", "log10_prefactor_per_second_at_250_C": 13.7, "notes_on_the_results": {"doubts": ["Its saddle is DFT's version of a proposed path's top, and wasn't joined to the reactants and the product, so a higher one may lie on the way.", "Its reaction energy is that of a lower form of the product, to which no way was calculated."]}}, "log10_rate_of_the_fastest_reaction_per_site_per_second": {"r²SCAN+rVV10": [4.2, 4.2, 3.8], "rev-vdW-DF2": [4.1, 1.4], "optB88-vdW": [4.2, 3.9, 1.1]}, "other_reactions": [{"equation": "Mo(CO)₆ → MoC₆O₆*, with new covalent bonds", "no_result": "DFT followed it, but its top, its product or its rate was unsound, so its values are left out. As calculated it wasn't clearly faster than those that are given, though it might be."}, {"equation": "Mo(CO)₆ → Mo(CO)₅* + CO* (one of its paths)", "doubts": ["Some of these results are doubtful; see the notes after them."], "r²SCAN+rVV10": {"top_eV": -0.45, "reaction_energy_eV": -2.49}, "notes_on_the_results": {"doubts": ["Its saddle is very loose, or another motion's.", "Its reaction energy is that of a lower form of the product, to which no way was calculated."]}}]}, "Al₂O₃": "It isn't given here."}, "inhibitor_on_the_clean_surfaces": {"TiN(100)": {"cell": "1.78 nm², 160 atoms before the gas, 3×3 k-points and 540 eV", "whole_molecule": {"held_by": "2 bonds between its O and the face's Ti and 1 bond between its C and the face's Ti", "shortest_distances_Å": {"its O to the face's Ti": 2.01, "its C to the face's Ti": 2.3}, "its_most_stretched_bond": "C–O, by 14%", "bader_charge_of_the_bound_molecule_e": -1.24, "binding_energy_eV": {"r²SCAN+rVV10": -2.37, "rev-vdW-DF2": -1.81, "optB88-vdW": -2.16, "spread": "0.56 eV (24%)"}, "vibrations": "calculated", "desorption": {"log10_prefactor_per_second_at_250_C": 19.7, "log10_rate_constant_per_second": {"r²SCAN+rVV10": [-8.2, -2.8, 0.8], "rev-vdW-DF2": [-1.5, 2.6, 5.3], "optB88-vdW": [-5.7, -0.8, 2.5], "spread": [6.7, 5.4, 4.5]}}}, "fastest_reaction_by_r²SCAN+rVV10_at_250_C": {"equation": "Hthd → thd* + H*, by O–H scission, with the H going to the face's N", "doubts": ["Some of these results are doubtful; see the notes after them."], "sort": "scission of its O–H bond at the face's N", "lengths_at_its_top_Å": {"O–H, parting": 1.15, "H–N, forming": 1.41}, "bader_charge_of_the_gas's_atoms_at_its_end_e": -0.51, "barrier_eV": {"rev-vdW-DF2": 0.82, "optB88-vdW": 0.92}, "vibrations": "calculated", "log10_prefactor_per_second_at_250_C": 14.4, "notes_on_the_results": {"doubts": ["By r²SCAN+rVV10 at 250 °C its H could return within a second, so its rate holds only if that H is carried off."]}}, "log10_rate_of_the_fastest_reaction_per_site_per_second": {"r²SCAN+rVV10": [4.6], "rev-vdW-DF2": [5.0], "optB88-vdW": [4.1]}, "other_reactions": [{"equation": "Hthd → C₁₁H₁₉O₂* + H*, by C–H scission, with the H going to the face's N", "notes_on_the_results": {"doubts": ["At 250 °C its product mostly falls back."]}}]}, "Al₂O₃": {"cell": "2.22 nm², 222 atoms before the gas, 1×1 k-points and 540 eV", "whole_molecule": {"held_by": "1 bond between its O and the face's Al, 1 hydrogen bond between its H and the face's O and 1 hydrogen bond between its O and the face's H", "shortest_distances_Å": {"its O to the face's Al": 1.89, "its H to the face's O": 1.75, "its O to the face's H": 1.95}, "bader_charge_of_the_bound_molecule_e": -0.02, "binding_energy_eV": {"r²SCAN+rVV10": -1.47, "rev-vdW-DF2": -1.27, "optB88-vdW": -1.63, "HSE06-D3(BJ)": -1.46, "ωB97M-V": -1.59, "spread": "0.36 eV (24%)"}, "vibrations": "calculated", "desorption": {"log10_prefactor_per_second_at_250_C": 18.8, "log10_rate_constant_per_second": {"r²SCAN+rVV10": [2.8, 5.9, 7.9], "rev-vdW-DF2": [7.8, 9.6], "optB88-vdW": [1.0, 4.4, 6.7], "HSE06-D3(BJ)": [2.9, 6.0, 8.0], "ωB97M-V": [1.5, 7.0]}}}, "fastest_reaction_by_r²SCAN+rVV10_at_250_C": {"equation": "OH* + Hthd → thd* + H₂O", "sort": "condensation of its O–H with the face's O–H group", "lengths_at_its_top_Å": {"O–H, parting": 1.64, "H–O, forming": 1.0, "Al–O, forming": 2.38}, "barrier_eV": {"r²SCAN+rVV10": 0.5, "rev-vdW-DF2": 0.5, "optB88-vdW": 0.56, "HSE06-D3(BJ)": 0.56, "ωB97M-V": 0.56, "spread": "0.06 eV (12%)"}, "reaction_energy_with_the_by_product_in_the_gas_eV": {"r²SCAN+rVV10": -0.52, "rev-vdW-DF2": -0.39, "optB88-vdW": -0.65, "HSE06-D3(BJ)": -0.61, "ωB97M-V": -0.6, "spread": "0.26 eV (50%)"}, "the_same_with_the_product_settled_to_a_lower_form_which_the_rates_do_not_use_eV": {"r²SCAN+rVV10": -0.87, "rev-vdW-DF2": -0.73, "optB88-vdW": -1.04, "HSE06-D3(BJ)": -0.97, "ωB97M-V": -1.03, "spread": "0.31 eV (36%)"}, "desorption_barrier_of_the_by_product_eV": {"r²SCAN+rVV10": 0.81, "rev-vdW-DF2": 0.66, "optB88-vdW": 0.73, "HSE06-D3(BJ)": 0.63, "ωB97M-V": 0.8, "spread": "0.18 eV (22%)"}, "vibrations": "calculated"}, "log10_rate_of_the_fastest_reaction_per_site_per_second": {"rev-vdW-DF2": [4.4, 3.5], "optB88-vdW": [4.9], "HSE06-D3(BJ)": [4.9, 4.4], "ωB97M-V": [4.9, 5.0]}, "other_reactions": [{"equation": "Hthd → thd* + H*, by O–H scission", "notes_on_the_results": {"doubts": ["At 250 °C its product mostly falls back."]}}]}}, "inhibitor_layers": {"TiN(100)": {"form": "a layer of C₁₁H₁₉O₂ from Hthd, held by O–Ti bonds (Hthd → C₁₁H₁₉O₂* + ½ H₂)", "molecules_in_the_cell": 3, "molecules_per_nm2": 1.7, "height_Å": 5.9, "bonds_to_the_face": {"O–Ti": {"for_each_molecule": 2.0, "mean_Å": 1.97}}, "share_of_the_face_hidden_from_above": 0.86, "widest_opening_from_above_Å": 2.7, "widest_opening_with_one_missing_Å": 4.3, "energy_of_adding_the_first_eV": {"r²SCAN+rVV10": -2.57, "rev-vdW-DF2": -2.17, "optB88-vdW": -2.51, "spread": "0.40 eV (16%)"}, "loss_by_H₂": {"equation": "C₁₁H₁₉O₂* + H₂ → Hthd + H*", "doubts": ["Its top is the highest structure on the lowest way through all that DFT's search calculated, and may be no true saddle.", "Some of these results are doubtful; see the notes after them."], "top_eV": {"r²SCAN+rVV10": 1.22, "rev-vdW-DF2": 1.31, "optB88-vdW": 1.33, "spread": "0.11 eV (9%)"}, "note": "In r²SCAN+rVV10 its top is crossed far faster than this, and the rate is set by the escape of what leaves.", "reaction_energy_with_the_by_product_adsorbed_eV": {"r²SCAN+rVV10": 1.21, "rev-vdW-DF2": 1.29, "optB88-vdW": 1.33, "spread": "0.12 eV (10%)"}, "reaction_energy_with_the_by_product_in_the_gas_eV": {"r²SCAN+rVV10": 2.76, "rev-vdW-DF2": 2.46, "optB88-vdW": 2.97, "spread": "0.51 eV (18%)"}, "vibrations": "calculated and estimated", "log10_rate_per_molecule_per_second": {"r²SCAN+rVV10": [-23.2, -16.9, -12.6], "rev-vdW-DF2": [-19.7, -14.0, -10.2], "optB88-vdW": [-25.8, -18.9, -14.4], "spread": [6.1, 4.9, 4.2]}, "notes_on_the_results": {"doubts": ["An approximate top stands in for its transition state, so its rate is rough.", "Its top has no imaginary vibration among the atoms that were moved, so it's very flat, or needs more of the face to move."]}}}, "Al₂O₃": {"form": "a layer of C₁₁H₁₉O₂ from Hthd, held by O–Al bonds, in place of some of the face's OH (Hthd + OH* → C₁₁H₁₉O₂* + H₂O)", "molecules_in_the_cell": 2, "molecules_per_nm2": 1.8, "height_Å": 5.3, "bonds_to_the_face": {"O–Al": {"for_each_molecule": 1.5, "mean_Å": 1.88}}, "hydrogen_bonds": {"the face's O–H to its O": {"for_each_molecule": 1.5, "mean_Å": 1.82}}, "share_of_the_face_hidden_from_above": 0.93, "widest_opening_from_above_Å": 1.2, "widest_opening_with_one_missing_Å": 5.0, "face's_protons_left_in_the_cell": {"O–H": 6}, "energy_of_adding_the_first_eV": {"r²SCAN+rVV10": -0.88, "rev-vdW-DF2": -0.76, "optB88-vdW": -1.08, "HSE06-D3(BJ)": -0.99, "ωB97M-V": -1.05, "spread": "0.32 eV (36%)"}, "loss_by_heat": {"equation": "C₁₁H₁₉O₂* + H* → Hthd", "doubts": ["Some of these results are doubtful; see the notes after them."], "top_eV": {"r²SCAN+rVV10": 1.41, "rev-vdW-DF2": 1.33, "optB88-vdW": 1.36, "HSE06-D3(BJ)": 1.41, "ωB97M-V": 1.45, "spread": "0.12 eV (9%)"}, "note": "In r²SCAN+rVV10 its top is crossed far faster than this, and the rate is set by the escape of what leaves.", "reaction_energy_with_the_by_product_adsorbed_eV": {"r²SCAN+rVV10": 1.37, "optB88-vdW": 1.31, "HSE06-D3(BJ)": 1.38, "ωB97M-V": 1.38}, "vibrations": "calculated", "notes_on_the_results": {"doubts": ["On its path the molecule comes near its periodic image, so the values include that contact."]}}, "loss_by_H₂": {"equation": "C₁₁H₁₉O₂* + H₂ → Hthd + H*", "doubts": ["Some of these results are doubtful; see the notes after them."], "top_eV": {"r²SCAN+rVV10": 1.81, "rev-vdW-DF2": 1.83, "optB88-vdW": 1.86, "HSE06-D3(BJ)": 1.83, "ωB97M-V": 1.94, "spread": "0.13 eV (7%)"}, "reaction_energy_with_the_by_product_in_the_gas_eV": {"r²SCAN+rVV10": 2.49, "rev-vdW-DF2": 2.27, "optB88-vdW": 2.82, "HSE06-D3(BJ)": 2.44, "ωB97M-V": 2.69, "spread": "0.55 eV (22%)"}, "vibrations": "calculated", "log10_rate_per_molecule_per_second": {"r²SCAN+rVV10": [-20.5, -15.1, -11.9], "rev-vdW-DF2": [-19.4, -15.0, -12.0], "optB88-vdW": [-24.4, -17.9, -13.6], "HSE06-D3(BJ)": [-20.0, -15.0, -12.0], "ωB97M-V": [-22.9, -16.8, -13.0], "spread": [5.0, 2.9, 1.7]}, "notes_on_the_results": {"doubts": ["A stretch of its way has no located saddle, and a higher one may lie there.", "On its path the molecule comes near its periodic image, so the values include that contact."]}}}}, "precursor_on_a_full_layer": {"TiN(100)": {"cell": "1.78 nm², with 256 atoms in the slab and its layer, 2×2 k-points and a cutoff of 540 eV", "not_searched": ["The clean face's reaction Mo(CO)₆ → MoC₆O₆*, with new covalent bonds wasn't searched here."], "whole_molecule": {"held_by": "no bond or hydrogen bond, going by distances", "shortest_distances_Å": {"its O to an inhibitor's H": 2.55}, "height_of_its_Mo_above_the_undisturbed_layer's_highest_heavy_atom_Å": 2.0, "bader_charge_of_the_bound_molecule_e": -0.14, "binding_energy_eV": {"r²SCAN+rVV10": -0.5, "rev-vdW-DF2": -0.4, "optB88-vdW": -0.65, "spread": "0.25 eV (50%)"}, "vibrations": "estimated", "desorption": {"log10_prefactor_per_second_at_250_C": 16.4, "log10_rate_constant_per_second": {"r²SCAN+rVV10": [12.7, "at once"], "rev-vdW-DF2": ["at once", "at once", "at once"], "optB88-vdW": [10.0, 11.3]}}}, "fastest_reaction_by_r²SCAN+rVV10_at_250_C": {"equation": "Mo(CO)₆ → Mo(CO)₅* + CO*", "doubts": ["Some of these results are doubtful; see the notes after them."], "sort": "scission of its Mo–CO bond", "lengths_at_its_top_Å": {"Mo–C, parting": 2.5}, "barrier_eV": {"r²SCAN+rVV10": 0.53, "rev-vdW-DF2": 1.04, "optB88-vdW": 0.85, "spread": "0.51 eV (96%)"}, "reaction_energy_eV": {"r²SCAN+rVV10": -0.32, "rev-vdW-DF2": 0.27, "optB88-vdW": -0.17, "spread": "0.59 eV (184%)"}, "vibrations": "estimated", "log10_prefactor_per_second_at_250_C": 9.4, "notes_on_the_results": {"doubts": ["By r²SCAN+rVV10 at 250 °C its product mostly falls back, so its rate rests on the assumed further step, and would be higher if that is quicker.", "Its saddle wasn't followed down to the reactants and the products."]}}}, "Al₂O₃": {"cell": "1.11 nm², with 171 atoms in the slab and its layer, 1×1 k-points and a cutoff of 540 eV", "doubts": ["Some of these results are doubtful; see the notes after them."], "whole_molecule": {"held_by": "no bond or hydrogen bond, going by distances", "shortest_distances_Å": {"its O to an inhibitor's H": 2.58}, "bader_charge_of_the_bound_molecule_e": -0.02, "binding_energy_eV": {"r²SCAN+rVV10": -0.4, "rev-vdW-DF2": -0.33, "optB88-vdW": -0.54, "HSE06-D3(BJ)": -0.43, "ωB97M-V": -0.47, "spread": "0.21 eV (53%)"}, "vibrations": "estimated", "desorption": {"log10_rate_constant_per_second": {"r²SCAN+rVV10": [12.9, "at once", "at once"], "rev-vdW-DF2": ["at once", "at once", "at once"], "optB88-vdW": [11.3, 12.3, 12.9], "HSE06-D3(BJ)": [12.6, "at once", "at once"], "ωB97M-V": [12.2, 13.0, "at once"]}}}, "fastest_reaction_by_r²SCAN+rVV10_at_250_C": {"equation": "[C₁₁H₁₉O₂]* + Mo(CO)₆ → [C₁₁H₁₉O₂]Mo(CO)₅* + CO, where the inhibitor's group is in square brackets", "sort": "an attack at a lone pair of the inhibitor's O", "lengths_at_its_top_Å": {"Mo–C, parting": 2.8, "Mo–O, forming": 2.78}, "barrier_eV": {"r²SCAN+rVV10": 1.93, "rev-vdW-DF2": 1.92, "optB88-vdW": 1.88, "HSE06-D3(BJ)": 1.99, "ωB97M-V": 1.89, "spread": "0.11 eV (6%)"}, "reaction_energy_with_the_by_product_in_the_gas_eV": {"r²SCAN+rVV10": 1.13, "rev-vdW-DF2": 1.19, "optB88-vdW": 0.99, "HSE06-D3(BJ)": 1.15, "ωB97M-V": 1.0, "spread": "0.20 eV (18%)"}, "desorption_barrier_of_the_by_product_eV": {"r²SCAN+rVV10": 0.18, "rev-vdW-DF2": 0.17, "optB88-vdW": 0.26, "HSE06-D3(BJ)": 0.21, "ωB97M-V": 0.2, "spread": "0.09 eV (50%)"}, "vibrations": "estimated", "log10_prefactor_per_second_at_250_C": 12.6}, "notes_on_the_results": {"doubts": ["D3's coefficients for Mo switch near these structures, by a step of about 0.12 eV for each such atom, so HSE06-D3(BJ)'s values are less sure."]}}}, "precursor_on_a_layer_with_one_molecule_missing": {"TiN(100)": "Its search failed, or found no lasting reaction though the full layer's did, so no value is given.", "Al₂O₃": {"cell": "1.11 nm², with 141 atoms in the slab and its layer, 1×1 k-points and a cutoff of 540 eV", "whole_molecule": {"held_by": "hydrogen bonding of its O to the face's H", "shortest_distances_Å": {"its O to the face's H": 2.24}, "height_of_its_Mo_above_the_undisturbed_layer's_highest_heavy_atom_Å": -0.6, "bader_charge_of_the_bound_molecule_e": -0.05, "binding_energy_eV": {"r²SCAN+rVV10": -0.75, "rev-vdW-DF2": -0.56, "optB88-vdW": -0.89, "HSE06-D3(BJ)": -0.78, "ωB97M-V": -0.8, "spread": "0.33 eV (44%)"}, "vibrations": "estimated", "desorption": {"log10_prefactor_per_second_at_250_C": 16.4, "log10_rate_constant_per_second": {"r²SCAN+rVV10": [8.8, 10.3, 11.3], "rev-vdW-DF2": [12.8], "optB88-vdW": [7.1, 8.9, 10.1], "HSE06-D3(BJ)": [8.4, 10.0, 11.0], "ωB97M-V": [8.2, 9.8, 10.9]}}}, "fastest_reaction_by_r²SCAN+rVV10_at_250_C": {"equation": "Mo(CO)₆ → Mo(CO)₅* + CO", "sort": "loss of its CO to the gas", "lengths_at_its_top_Å": {"Mo–C, parting": 2.69, "Mo–O, forming": 2.67}, "barrier_eV": {"r²SCAN+rVV10": 1.14, "rev-vdW-DF2": 1.15, "optB88-vdW": 1.08, "HSE06-D3(BJ)": 1.23, "ωB97M-V": 1.23, "spread": "0.15 eV (13%)"}, "top_eV": {"r²SCAN+rVV10": 0.4, "rev-vdW-DF2": 0.59, "optB88-vdW": 0.19, "HSE06-D3(BJ)": 0.45, "ωB97M-V": 0.43, "spread": "0.40 eV (100%)"}, "reaction_energy_with_the_by_product_in_the_gas_eV": {"r²SCAN+rVV10": -0.06, "rev-vdW-DF2": 0.16, "optB88-vdW": -0.17, "HSE06-D3(BJ)": -0.04, "ωB97M-V": -0.16, "spread": "0.33 eV"}, "desorption_barrier_of_the_by_product_eV": {"r²SCAN+rVV10": 0.24, "rev-vdW-DF2": 0.2, "optB88-vdW": 0.3, "HSE06-D3(BJ)": 0.24, "ωB97M-V": 0.24, "spread": "0.10 eV (42%)"}, "vibrations": "calculated and estimated", "log10_prefactor_per_second_at_250_C": 11.8}, "log10_rate_of_the_fastest_reaction_per_site_per_second": {"r²SCAN+rVV10": [-6.3, -4.5], "rev-vdW-DF2": [-8.6, -7.1, -6.1], "optB88-vdW": [-3.8, -3.2, -2.8], "HSE06-D3(BJ)": [-6.9, -5.7, -4.9], "ωB97M-V": [-6.7, -5.5]}, "other_reactions": [{"equation": "[C₁₁H₁₉O₂]* + Mo(CO)₆ → [C₁₁H₁₉O₂]Mo(CO)₅* + CO, where the inhibitor's group is in square brackets", "doubts": ["Some of these results are doubtful; see the notes after them."], "r²SCAN+rVV10": {"reaction_energy_with_the_by_product_in_the_gas_eV": 0.8}, "notes_on_the_results": {"doubts": ["Other bonds changed too, or an inhibitor was pushed up, and the energies include that."]}}]}}, "comparison": {"about": "These are calculated steps on ideal slabs, and no forecast of whether or where a film grows, even where the methods agree. A rule that we built on such steps called 22 of 50 published cases of selective deposition rightly (44%), where always saying “no selectivity” gets 25. What follows comes from the same states as the rates above. The precursor's uptake is how often an empty site gains it for at least a second. Where the bound molecule stays that long, every collision is assumed to count, less any that a calculated saddle before that state turns back. Otherwise it's the collisions times the chance of its likeliest reaction that leaves its central atom there. It has a range where a product can fall back or carry that atom off, or where the whole molecule, if it ignored its neighbours, would fill most sites but leaves within a second, as the further step that uses that state up takes a second or no time. Where r²SCAN+rVV10 has a by-product leave within that second, its calculated exit is the further step, and gives no range. By our own criterion the inhibitor stays where a lone molecule takes the layer's form within 100 s at 100 Pa, and then can't return to the gas within a second. A form that loses an H to a metal, or an acidic one to a bare metallic nitride's N or a metal's adsorbed O (whose hop to the metal is assumed), stays instead unless it's over 0.2 eV uphill in free energy, with that H adsorbed or gone as H₂ at 0.1 Pa, and always where we lack the H's energy. The layer is then taken to be complete, unless heat removes one of its molecules, or takes one over the top of a scission on a metal (other than a β hydrogen's), within a second, which may only thin it, and the precursor then has no rate. Nor has it where a form that wouldn't last crosses such a top, or loses one of two fragments other than H, sooner than it returns to the gas. Otherwise, where no form stays the surface is taken to be clean, though a few molecules may still break there, and where only another form does, whose layer wasn't calculated, the precursor has no rate. A layer is full by our own cut-off on what a further molecule gains, and a missing molecule's site is as it was before the inhibitor came. Further bonds, cross-links and reactions of a molecule's leftover ligands are left out, and only a few sorts of loss were searched. A form that has given off a by-product is assumed not to return, though on a hydroxylated oxide it might, by taking a neighbouring OH's proton.", "the_inhibitor's_fate": {"TiN(100)": {"note": "These leave out its decomposition, which has no calculated rate.", "r²SCAN+rVV10": ["stays unless it decomposes", "stays unless it decomposes", "stays unless it decomposes"], "rev-vdW-DF2": ["stays unless it decomposes", "stays unless it decomposes", "stays unless it decomposes"], "optB88-vdW": ["stays unless it decomposes", "stays unless it decomposes", "stays unless it decomposes"]}, "Al₂O₃": {"rev-vdW-DF2": ["stays", "stays", "stays"], "optB88-vdW": ["stays", "stays", "stays"], "ωB97M-V": ["stays", "stays", "stays"]}}, "at_250_C": {"the inhibitor": "By r²SCAN+rVV10, on TiN(100) the inhibitor stays unless it decomposes, and on Al₂O₃ it stays. On TiN(100) no rate is given for the layer's loss by heat."}}, "run_times": {"about": "Measured hours of all the calculations that this pair draws on, most of which other records share. A card is a GPU.", "programs": ["dft", "dft", "PET-MAD-S 1.6.0", "dft-python", "simple-dftd3 1.7"], "r²SCAN+rVV10": {"core_hours": 5035.75}, "rev-vdW-DF2": {"core_hours": 257.73}, "optB88-vdW": {"core_hours": 268.24}, "HSE06-D3(BJ)": {"core_hours": 78.18, "card_hours": 0.02}, "ωB97M-V": {"core_hours": 396.59, "card_hours": 0.04}, "searches, and other runs": {"core_hours": 1052.35, "card_hours": 0.25}}}